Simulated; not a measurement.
{"formula": "BaIrGa", "space_group": "P6_3/mmc", "property": "Mössbauer parameters", "of": {"nucleus": "193Ir"}, "method": {"name": "r²SCAN", "program": "dft", "known_error": "These runs use's own PAW data, which differ from the ground state's."}, "notes": ["Spin–orbit coupling is left out, which can move the gradients at and beside Ir. In our tests it moved some heavy elements' by next to nothing, and Bi's in Bi₂Se₃ by over half."], "caution": "The crystal's structure or ground state is in some doubt; see the notes after the results.", "values": {"sites": {"Ir": {"isomer_shift_mm_per_s": 1.19, "quadrupole_splitting_mm_per_s": 2.15, "Vzz_1e21_V_per_m2": 13.9, "asymmetry": 0, "Vzz_axis": "along c"}}}, "structure": {"cell": {"a": 4.279, "c": 9.798}, "sites": [["Ba", "2a", 0, 0, 0], ["Ir", "2c", "1/3", "2/3", 0.25], ["Ga", "2d", "1/3", "2/3", 0.75]], "relaxed_in": "r²SCAN", "starting_structure": "a calculated one from the Alexandria database"}, "ground_state": {"method": "r²SCAN", "program": "dft", "energy_above_hull_meV_per_atom": 61, "magnetic_order": "none"}, "notes_on_the_results": {"notes": ["The parameters are for atoms at rest. Velocities are for the γ ray of 73 keV. The splitting has the sign of eQVzz, for the ground level's tabulated quadrupole moment Q of +751 mb (Stone, IAEA, INDC(NDS)-0833, 2021).", "By Löwdin's projections in the DFT code, Ir's d orbitals hold 8.23 electrons, and dxy + dx²−y² − (dxz + dyz)/2 − dz² is −0.20, with z along the axis of Vzz. These counts move charge from anions to cations, so they compare only between sites with like neighbours, and to about 0.03 electron. A positive imbalance makes Vzz more positive, but uneven p orbitals, which aren't counted, often outweigh it.", "The isomer shift is against Ir metal, from the density at the nucleus by a straight line that is fitted to the measured shifts of 7 sites. So few sites make the known error itself unsure, and five of them are complex ions, which we calculated in salts of our own choice.", "The remaining notes are on the crystal's structure and ground state.", "Another structure of this formula, one from Alexandria in space group P4/nmm, lies 52 meV per atom below the crystal."]}, "run_times": {"this_property": ["r²SCAN single point with electric field gradients (6 atoms, 3,249 k-points): 21 s on 4 vCPUs (Intel Xeon).", "r²SCAN single point with electric field gradients on a coarser k-mesh as a check (6 atoms, 1,575 k-points): 33 s on 4 vCPUs (Intel Xeon).", "r²SCAN single point (6 atoms, 720 k-points): 17 s on 4 vCPUs (Intel Xeon).", "Together these used 4.7 vCPU-minutes."]}}